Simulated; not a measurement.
{"formula": "Sr2RhIr3Sb4", "space_group": "P-4m2", "property": "Mössbauer parameters", "of": {"nucleus": "193Ir"}, "method": {"name": "r²SCAN", "program": "dft", "known_error": "These runs use the DFT code's usual PAW data, as the ground state did."}, "notes": ["The hyperfine field rests on the calculated magnetic order, leaves out its orbital and dipolar parts, which can be as large, and isn't given as a value. It has hardly been tested at this nucleus, and may be several times off.", "Spin–orbit coupling is left out, which can move the gradients at and beside Ir and Sb. In our tests it moved some heavy elements' by next to nothing, and Bi's in Bi₂Se₃ by over half.", "The gradients are those of the magnetic state, whose order, uneven filling of the orbitals or slight distortion can give a site a gradient or an asymmetry that the structure's symmetry forbids.", "The remaining notes are on the crystal's structure and ground state.", "The magnetic orders were compared without spin–orbit coupling, which is strong on Rh, and can change which is lowest."], "caution": "The crystal's structure or ground state is in some doubt; see the notes after the results.", "structure": {"cell": {"a": 4.585, "c": 10.54}, "sites": [["Sr", "2g", 0, 0.5, 0.2495], ["Rh", "1a", 0, 0, 0], ["Ir", "1b", 0.5, 0.5, 0], ["Ir", "2g", 0, 0.5, 0.6221], ["Sb", "1c", 0.5, 0.5, 0.5], ["Sb", "1d", 0, 0, 0.5], ["Sb", "2g", 0, 0.5, 0.871]], "relaxed_in": "r²SCAN", "starting_structure": "a calculated one from the Alexandria database"}, "values": {"sites": {"Ir1": {"isomer_shift_mm_per_s": -0.88, "quadrupole_splitting_mm_per_s": -0.74, "Vzz_1e21_V_per_m2": -4.79, "asymmetry": 0, "Vzz_axis": "along c", "contact_hyperfine_field_T": null}, "Ir2": {"isomer_shift_mm_per_s": 0.04, "quadrupole_splitting_mm_per_s": -1.01, "Vzz_1e21_V_per_m2": -6.52, "asymmetry": 0.1, "Vzz_axis": "along c (towards a neighbouring Sb)", "contact_hyperfine_field_T": null}}, "mean_isomer_shift_mm_per_s": -0.27}, "ground_state": {"method": "r²SCAN", "program": "dft", "energy_above_hull_meV_per_atom": 2, "magnetic_order": "ferromagnetic", "kind_of_order_is_decided_in_this_method": false}, "notes_on_the_results": {"notes": ["The parameters are for atoms at rest. Velocities are for the γ ray of 73 keV. The splitting has the sign of eQVzz, for the ground level's tabulated quadrupole moment Q of +751 mb (Stone, IAEA, INDC(NDS)-0833, 2021). A site's number counts its element's sites in the structure's order.", "At Ir1 the calculation gives a contact hyperfine field of +48.3 T, counted as positive along the crystal's net spin moment.", "At Ir2 the calculation gives a contact hyperfine field of −1.6 T, counted as positive along the crystal's net spin moment.", "By Löwdin's projections in the DFT code, Ir1's d orbitals hold 8.23 electrons, and dxy + dx²−y² − (dxz + dyz)/2 − dz² is −0.21, with z along the axis of Vzz; Ir2's d orbitals hold 8.26 electrons, and dxy + dx²−y² − (dxz + dyz)/2 − dz² is −0.15, with z along the axis of Vzz. These counts move charge from anions to cations, so they compare only between sites with like neighbours, and to about 0.03 electron. A positive imbalance makes Vzz more positive, but uneven p orbitals, which aren't counted, often outweigh it.", "The isomer shift is against Ir metal, from the density at the nucleus by a straight line that is fitted to the measured shifts of 7 sites. So few sites make the known error itself unsure, and five of them are complex ions, which we calculated in salts of our own choice.", "The remaining notes are on the crystal's structure and ground state.", "The magnetic order is undecided, since the lowest states are too close to rank with confidence. DFT often gives a metal weak moments that the real one lacks, so this one's may not be real."]}, "run_times": {"this_property": ["r²SCAN single point with electric field gradients (10 atoms, 1,800 k-points, spin-polarised): 2.6 min on 16 vCPUs (Intel Xeon).", "r²SCAN single point with electric field gradients on a coarser k-mesh as a check (10 atoms, 800 k-points, spin-polarised): 3.3 min on 4 vCPUs (Intel Xeon).", "r²SCAN single point (10 atoms, 512 k-points, spin-polarised): 43 s on 16 vCPUs (AMD EPYC).", "Together these used 66 vCPU-minutes."]}}